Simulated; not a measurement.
{"formula": "Ca2LaPd", "space_group": "Cmcm", "property": "Bader charges", "method": {"name": "r²SCAN, with Bader's analysis of the density", "program": "our DFT code", "known_error": "In our tests on over 100 crystals, our DFT code's and VASP's mean charges of an element differed by 0.01 e in the median, and by about 0.3 e at most, in perchlorates, where our DFT code's match a calculation with all the electrons."}, "notes": ["Sites are numbered by element in the order of the structure's list, and are given only where an element's atoms differ by 0.05 e or more.", "A range is over the atoms of one site, which the magnetic order or its distortion makes unlike.", "A Bader charge is not an oxidation state: in a salt it's usually smaller, and in an alloy it also counts how the atoms share the space.", "Our own script averages the atoms' charges, and gives any maximum of the density on a bond between two like atoms of a non-metal or metalloid to those atoms.", "Electrons between the atoms, as in an electride, count as an atom's unless the density has a maximum there."], "caution": "The crystal's structure or ground state is in some doubt; see the notes after the results.", "values": {"mean_charges_e": {"Ca": 1.12, "La": 0.14, "Pd": -2.35}, "charges_of_unlike_sites_e": {"Ca": {"from": 1.09, "to": 1.16}}, "mean_basin_volumes_Å3": {"Ca": 19.7, "La": 45.9, "Pd": 44.1}, "electrons_outside_the_atoms_per_formula_unit": null}, "structure": {"cell": {"a": 3.977, "b": 12.904, "c": 10.139}, "sites": [["Ca", "8f", 0, 0.1437, 0.0704], ["La", "4c", 0, 0.4179, 0.25], ["Pd", "4c", 0, 0.7592, 0.25]], "relaxed_in": "r²SCAN", "starting_structure": "a calculated one from the Alexandria database"}, "ground_state": {"method": "r²SCAN", "program": "our DFT code", "energy_above_hull_meV_per_atom": 30, "magnetic_order": "antiferromagnetic"}, "notes_on_the_results": {"notes": ["The density has maxima away from the nuclei, whose electrons belong to no atom.", "Some maxima of the density away from the nuclei are so faint that a small change of the density could remove them, so we give no value for the electrons outside the atoms. Summed over a formula unit's atoms, the charges equal the number of those electrons, so the mean charges share that doubt.", "The remaining notes are on the crystal's structure and ground state.", "Each spin is spread over several atoms or lies between them. The spin density's absolute value adds up to 0.78 μB per formula unit, and the moments within atomic spheres, without their signs, to 0.12. The state that counts as parallel spins has a net moment of 0.58 μB per formula unit. DFT often gives a metal weak moments that the real one lacks, so this one's may not be real.", "In its magnetic order, a distortion strains the crystal by up to 0.3% and shifts atoms by up to 0.02 Å, which is averaged out in the structure that is given."]}, "run_times": {"this_property": ["Our DFT code, r²SCAN single point with Bader charges (16 atoms, 216 k-points, spin-polarised): 37 min on 4 vCPUs (Intel Xeon).", "Our DFT code, r²SCAN single point with Bader charges (16 atoms, 216 k-points, spin-polarised): 7.1 min on 16 vCPUs (Intel Xeon).", "Together these used 4.4 vCPU-hours."]}}